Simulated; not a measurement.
{"formula": "CrZr2S4", "space_group": "C2/m", "property": "relaxed structure and formation energy", "method": {"name": "r²SCAN", "program": "dft", "known_error": "On magnetic metals in our tests, it missed measured formation enthalpies by 0.08 eV per atom and volumes by 2% on average. Its competing phases and elements may have used any of our builds. Put on one zero, their energies agreed within 0.13 meV per atom in nine of ten, but about one magnetic run in fifty ended in another state."}, "notes": ["A learned potential took the relaxation's first steps, and DFT finished it. No distortion of lower symmetry was looked for, except any that an order of spins or orbitals brings, so the crystal may be unstable against one.", "The hull is built from a list of measured and predicted phases of these elements, in the same method. Most of those were relaxed by a learned potential and then loosely by DFT, which in a few left the potential's cell as it was.", "In our tests the cohesive energies of 22 transition metals missed by 0.4 eV per atom on average, and a compound carries its elements' errors in proportion.", "The states at the Fermi level are averaged over about 0.1 eV.", "A label such as S1 counts that element's sites, in the structure's order.", "Our list of phases has no other structure of this formula, so none was compared.", "Without a U, r²SCAN can turn an insulating sulfide or selenide with moments into a metal, as r²SCAN did GaV₄S₈ in our tests, though most such metals had no gap in HSE06 either.", "r²SCAN can give a metal moments that are too large, or that the real one lacks, and can choose the wrong order.", "r²SCAN puts the magnetic metals Cr, Fe and Co too low in energy beside many of their compounds, so this crystal's energy above the hull may be too high."], "structure": {"cell": {"a": 13.616, "b": 3.583, "c": 6.215, "beta": 116.79}, "sites": [["Cr", "2a", 0, 0, 0], ["Zr", "4i", 0.2587, 0, 0.2553], ["S", "4i", 0.1198, 0, 0.7989], ["S", "4i", 0.3766, 0, 0.7178]], "relaxed_in": "r²SCAN", "before_relaxation": {"source": "a calculated one from the Alexandria database", "space_group": "C2/m", "cell": {"a": 13.504, "b": 3.552, "c": 6.189, "beta": 117.17}, "sites": [["Cr", "2a", 0, 0, 0], ["Zr", "4i", 0.2569, 0, 0.2509], ["S", "4i", 0.1156, 0, 0.7925], ["S", "4i", 0.3821, 0, 0.7218]]}}, "values": {"formation_energy_eV_per_atom": -1.581, "energy_above_hull_meV_per_atom": 8, "cohesive_energy_eV_per_atom": 5.39, "band_gap_eV": 0.0, "states_at_fermi_level_per_eV_per_atom": 0.28, "unenhanced_sommerfeld_coefficient_mJ_per_K2_per_mol_of_atoms": 0.66, "density_g_per_cm3": 4.45, "volume_Å3_per_atom": 19.33, "magnetic_order": "antiferromagnetic", "kind_of_order_is_decided_in_this_method": true, "net_moment_μB_per_formula_unit": 0.0, "dimensions_of_bonding": 3, "is_polar": false, "nearest_neighbours_Å": {"Cr–S": 2.46, "Zr–S": 2.56}, "neighbours": {"Cr": "6 S (2 at 2.46 and 4 at 2.54 Å) and 2 Zr at 3.15 Å [CrS₆ octahedron]", "Zr": "6 S at 2.56 to 2.63 Å and 1 Cr at 3.15 Å [ZrS₆ octahedron, angles 83 to 93°]", "S1": "1 Cr at 2.46 Å and 3 Zr (2 at 2.56 and 1 at 2.61 Å)", "S2": "2 Cr at 2.54 Å and 3 Zr (1 at 2.58 and 2 at 2.63 Å)"}, "shortest_distances_of_other_pairs_Å": {"Zr–Zr": 3.56, "Cr–Cr": 3.58}, "lowest_mixture_of_other_formulas": [{"formula": "Zr2S3", "space_group": "C2/m", "share_of_atoms": 0.714, "formation_energy_eV_per_atom": -1.866, "structure_is_by_analogy": true}, {"formula": "Cr5S6", "space_group": "P-31c", "share_of_atoms": 0.262, "formation_energy_eV_per_atom": -0.976, "structure_is_from": "the Materials Project"}, {"formula": "Cr", "share_of_atoms": 0.024}], "energy_above_that_mixture_meV_per_atom": 8}, "notes_on_the_results": {"notes": ["Through its 6 S, Cr shares faces with 2 Zr, edges with 2 Cr, and corners with 12 Zr. Through its 6 S, Zr shares a face with 1 Cr, edges with 6 Zr, and corners with 6 Cr.", "The formation energy is relative to antiferromagnetic bcc Cr, ω-Zr (lower in r²SCAN than its usual form) and orthorhombic S₈.", "The relaxed crystal is itself among the listed phases, one from Alexandria.", "Its electrons could fill whole bands, but these overlap the next by at least 1.07 eV."]}, "run_times": {"relaxation_and_ground_state": ["The learned potential PET-OMat, first guess at the structure, which DFT may not use (7 atoms): 18 s on 4 vCPUs (AMD EPYC).", "r²SCAN single point (7 atoms, 80 k-points, spin-polarised): 12 s on 4 vCPUs (AMD EPYC).", "r²SCAN single point, 14 runs (spin-polarised): from 9 s (7 atoms, 400 k-points, light settings) to 47 s (28 atoms, 100 k-points, light settings) on 16 vCPUs (AMD EPYC), summing to 4.1 min.", "r²SCAN relaxation, 2 runs (spin-polarised): 13 s (7 atoms, 288 k-points, 6 steps) and 18 s (14 atoms, 144 k-points, 5 steps) on 16 vCPUs (AMD EPYC).", "r²SCAN single point with band energies (14 atoms, 324 k-points, bands at 240 k-points, spin-polarised): 36 s on 16 vCPUs (AMD EPYC).", "Together these used 86 vCPU-minutes."]}}